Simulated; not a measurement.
{"series": "Selective deposition: a molecule's loss from a layer of each inhibitor on bare Cu(110), by heat", "what_changes": "the inhibitor", "about": "These values are gathered from the members' own records, and the series may have further members that aren't given here. A pair of members is compared in the methods that have both. The methods disagree on it if two put it in opposite orders, each by more than any stated margin, and it's otherwise too close to tell if one is within that margin. Signs are counted likewise. A percentage is null where the mean size is within the margin. Agreement between methods doesn't show that they're right.", "quantities": [{"quantity": "the energy of the fastest reaction's top, from the reactants, in eV", "methods_and_checks": ["Each member is the first loss from one small, full layer, of a molecule from its better-held half (or of the nearest pairs, for a disulfide). A molecule's going back as it came is left out of the losses by heat. Which sorts were searched depends on what lies near those molecules, such as a proton of the face's, so a difference between members may be their packings' doing. A lower path, or another reaction altogether, may exist. Plane-wave PAW DFT on slabs in the DFT code. Learned potentials proposed the structures, r²SCAN+rVV10 converged them, and any other method is a single point on those. Energies have no zero-point terms. The fastest of the searched reactions is taken for each member, by transition-state theory at 250 °C and 10 Pa, so its sort can change along the series. No rate can exceed the gas's collisions with a site. A star marks what is bound to the surface, and an amorphous face is one small patch, whose sites may not be typical. A product can fall back until its by-product leaves, or until a further step uses it up, which is assumed to take a second. An H atom that splits off an arriving molecule on a metal is assumed not to return. This method's transition states missed our check against measurements: r²SCAN+rVV10 put 18 of 19, mostly of small molecules on silicon and metals, lower against the gas than experiments do, and was off by 0.38 eV on average (76% of their mean size, or 3.7 decades in a rate at 250 °C), and rev-vdW-DF2 by 0.30 eV (59%). A second check judged r²SCAN+rVV10's mean errors by pass marks that we fixed beforehand. Its measurements are mostly of small molecules, and its desorptions mostly of weakly bound ones, near 200 K. The 55 free-energy barriers to desorption from metals were 22% off, mostly too high, which passes, but is no better than guessing one value for all (rev-vdW-DF2 was 30% off, mostly too low, and misses). Without Au and Ag r²SCAN+rVV10's error is 32%, which would miss. The 31 on bare oxides and graphite were 18% off, which passes (rev-vdW-DF2 was 29% off, and misses). The 20 prefactors of desorption were 1.5 decades off, mostly too high, which only just passes, but is no better than guessing one value for all. The 16 free-energy barriers to a first reaction on metals were 26% off, mostly too low, which misses (rev-vdW-DF2 was 26% off, mostly too low, and misses). The 14 free-energy barriers to a layer's decomposition on metals were 51% off, mostly too high, which misses, and is no better than guessing one value for all (rev-vdW-DF2 was 50% off, and misses). The worst was four times too high, in a perfect layer that left its fragments no free site, and 3 more layers gave no value. The 10 chances that a precursor reacts at a collision were 4.2 decades off, too high in 8, which misses, and is no better than guessing one value for all (rev-vdW-DF2 was 4.0 decades off, too high in 8, and misses). About half of those references are our estimates from the dose that saturates a face, whereas the calculation is for its best site. The 12 chances that H₂ or CH₄ reacts at a collision with a metal were 1.6 decades off, too high in 12, which passes (rev-vdW-DF2 was 1.0 decades off, too high in 10, and passes). The 43 full layers' densities were 27% off, which misses. On metals the outcome was right for 42 of 43 molecules that react on heating, and 18 of 27 that leave whole, which misses. Another 5 of its slowest cases hadn't ended. No rate was checked for a precursor of Mo, Ru or Hf, on a native oxide, or for any precursor on a layer. These are calculated steps on ideal slabs, and no forecast of whether or where a film grows, even where the methods agree. A rule that we built on such steps called 22 of 50 published cases of selective deposition rightly (44%), where always saying “no selectivity” gets 25."], "members": [{"member": "BuSH [butanethiol]", "note": "C₄H₉S* → C₄H₉* + S*. This scission counts as the fastest, as its top is crossed far more often than any other loss is completed. In C₄H₉S* → C₄H₉* + S* nothing was followed to the gas. Its products were reached by no joined path, and may still lie far above their lowest places. So the molecule may decompose nearly as fast as it crosses that top. In the products of C₄H₉S* → C₄H₉* + S* one of the face's Cu atoms has moved 2.1 Å from its site, which their energy includes.", "r²SCAN+rVV10": 0.99, "rev-vdW-DF2": 1.16, "optB88-vdW": 1.18}, {"member": "SiMe₃(NMe₂) [(dimethylamino)trimethylsilane]", "note": "C₅H₁₄NSi* → CH₂* + C₄H₁₂NSi*. Its saddle is very loose, or another motion's. In C₅H₁₄NSi* → CH₂* + C₄H₁₂NSi* nothing was followed to the gas. Its products lie where the path ended, which may be far above their lowest places. So the molecule may decompose nearly as fast as it crosses that top. Only the scission of one of each molecule's Si–C bonds was searched. Its other bonds may part far sooner.", "r²SCAN+rVV10": 1.41, "rev-vdW-DF2": 1.36, "optB88-vdW": 1.42}], "agreement": {"margin": 0.03, "all methods": {"on_each_member's_sign": {"agree": 2, "disagree": 0}, "on_each_pair's_order": {"agree": 1, "disagree": 0}}, "rev-vdW-DF2 against r²SCAN+rVV10": {"on_each_member's_sign": {"agree": 2, "disagree": 0}, "on_each_pair's_order": {"agree": 1, "disagree": 0}, "mean_difference": 0.06, "mean_absolute_difference_as_percent_of_the_mean_size": 9.2, "mean_absolute_difference_in_changes_between_members_as_percent_of_their_mean_size": 52.4}, "optB88-vdW against r²SCAN+rVV10": {"on_each_member's_sign": {"agree": 2, "disagree": 0}, "on_each_pair's_order": {"agree": 1, "disagree": 0}, "mean_difference": 0.1, "mean_absolute_difference_as_percent_of_the_mean_size": 8.3, "mean_absolute_difference_in_changes_between_members_as_percent_of_their_mean_size": 42.9}}}]}